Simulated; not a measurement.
{"formula": "Sr3Ac2UP6", "space_group": "C2/m", "property": "electric field gradients and quadrupole couplings", "method": {"name": "r²SCAN+rVV10", "program": "dft", "known_error": "In our tests on 74 crystals, 83 quadrupole couplings of various elements lay typically 10% from the measured ones, and within 25% four times in five, though small ones can be far off."}, "notes": ["The gradients are for atoms at rest. Vzz is the tensor's principal value of largest size. A coupling is the size of eQVzz/h, for the isotope's tabulated quadrupole moment Q (Stone, IAEA, INDC(NDS)-0833, 2021). A site's number counts its element's sites in the structure's order.", "Spin–orbit coupling is left out, which can move the gradients at and beside U. In our tests it moved some heavy elements' by next to nothing, and Bi's in Bi₂Se₃ by over half.", "We haven't compared a gradient at Ac with measurement, so the known error doesn't cover it.", "The remaining notes are on the crystal's structure and ground state.", "With spin–orbit coupling a gap in r²SCAN+rVV10 is usually too narrow, so it needn't be nearer the real one than the gap without."], "caution": "Some of these results are doubtful; see the notes after them.", "values": {"sites": {"Sr1": {"Vzz_1e21_V_per_m2": 7.05, "asymmetry": 0.59, "Vzz_axis": "towards a neighbouring P", "isotope": "87Sr", "quadrupole_coupling_size_MHz": 52.0, "highest_NQR_line_MHz": 8.41}, "Sr2": {"Vzz_1e21_V_per_m2": -3.57, "asymmetry": 0.08, "Vzz_axis": "at 12° to its shortest bond (to P)", "isotope": "87Sr", "quadrupole_coupling_size_MHz": 26.3, "highest_NQR_line_MHz": 4.39}, "Ac": {"Vzz_1e21_V_per_m2": 11.4, "asymmetry": 0.05}, "U": {"Vzz_1e21_V_per_m2": null}, "P1": {"Vzz_1e21_V_per_m2": -0.59, "asymmetry": 0.74}, "P2": {"Vzz_1e21_V_per_m2": 0.75, "asymmetry": 0.82}}}, "structure": {"cell": {"a": 7.491, "b": 12.955, "c": 7.444, "beta": 109.82}, "sites": [["Sr", "2a", 0, 0, 0], ["Sr", "4g", 0, 0.3307, 0], ["Ac", "4h", 0, 0.1664, 0.5], ["U", "2d", 0, 0.5, 0.5], ["P", "4i", 0.2789, 0, 0.7219], ["P", "8j", 0.2252, 0.3504, 0.7271]], "relaxed_in": "r²SCAN+rVV10", "starting_structure": "a calculated one from the Alexandria database"}, "ground_state": {"method": "r²SCAN+rVV10", "program": "dft", "energy_above_hull_meV_per_atom": 54, "magnetic_order": "none"}, "notes_on_the_results": {"notes": ["In 10²¹ V/m², Vzz comes out as −3.06 (asymmetry 0.27) at U. That isn't given as a value, since the f shell may be partly filled, and this calculation can't be relied on for which of its orbitals are filled.", "Where the asymmetry is near 1, Vzz's sign and axis say little.", "The remaining notes are on the crystal's structure and ground state.", "At its size, the gap in r²SCAN+rVV10 is typically 20 to 40% too narrow, by our tests, and can be under half the real one."]}, "run_times": {"this_property": ["r²SCAN+rVV10 single point with electric field gradients (12 atoms, 5×5×5 k-mesh): 30 s on 16 vCPUs (Intel Xeon)."]}}